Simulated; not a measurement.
{"formula": "Mg(VO)2(PO4)2", "space_group": "C2/m", "property": "dielectric response", "method": {"name": "r²SCAN+U (U = 1 eV on V) finite displacements for the vibrations and the Born charges, by forces and Berry phases, and HSE06 perturbation theory for the electronic permittivity, at 0 K, in its magnetic order", "program": "dft", "known_error": "In our tests of this method on magnetic insulators in which HSE06 gave a value, most of them with a U, the electronic permittivity was typically 5% from the measured one (12 crystals, whose mean errors reached 10%), and the static one typically 7% (15, many measured at room temperature, whose mean errors reached 21%)."}, "notes": ["Perturbation theory here doesn't take r²SCAN with spin, so the electronic permittivity is HSE06's, on the same structure.", "The indices and the reflectance, at normal incidence, hold well below the gap and above the vibrations, and the polarisability is by Clausius and Mossotti's relation. A single permittivity is a mean over directions, and the single index and the reflectance follow from the mean electronic permittivity. The principal indices are listed lowest first, and the birefringence is their spread.", "Tensors have x along a and y in the plane of a and b, and a Born tensor is that of the atom at its site's listed position, with a row for each direction of the field. An element's sites are numbered in the structure's order.", "The listed frequencies are harmonic, at Γ and transverse, with each degenerate set given once. Stability away from Γ wasn't calculated.", "The remaining notes are on the crystal's structure and ground state.", "r²SCAN+U can choose the wrong magnetic order, or give one to a crystal that really has none.", "A U can give moments to a compound with one d electron that really has none, as it does the metal SrVO₃, and VO₂, whose ions really pair."], "values": {"static_permittivity": 7.22, "electronic_permittivity": 3.07, "ionic_permittivity": 4.16, "refractive_index": 1.75, "principal_refractive_indices": [1.708, 1.747, 1.798], "birefringence": 0.09, "reflectance_below_the_gap": 0.075, "electronic_polarisability_Å3_per_formula_unit": 17.1, "static_permittivity_tensor": [[5.97, 0, -0.79], [0, 8.17, 0], [-0.79, 0, 7.53]], "electronic_permittivity_tensor": [[2.99, 0, -0.13], [0, 3.05, 0], [-0.13, 0, 3.16]], "born_charges_e": [{"site": "Mg", "mean": 2.29, "tensor": [[2.93, 0, -0.22], [0, 1.9, 0], [0.14, 0, 2.04]]}, {"site": "V", "mean": 3.91, "tensor": [[3.55, 0, -0.26], [0, 4.12, 0], [-0.49, 0, 4.06]]}, {"site": "P", "mean": 3.98, "tensor": [[3.21, 0, -0.59], [0, 4.02, 0], [-0.08, 0, 4.7]]}, {"site": "O1", "mean": -1.3, "tensor": [[-2.24, 0, 0.25], [0, -0.82, 0], [0.4, 0, -0.86]]}, {"site": "O2", "mean": -1.93, "tensor": [[-0.89, 0, 0.42], [0, -0.93, 0], [0.05, 0, -3.96]]}, {"site": "O3", "mean": -1.96, "tensor": [[-2.37, 0, 0.49], [0, -1.07, 0], [0.53, 0, -2.46]]}, {"site": "O4", "mean": -1.92, "tensor": [[-1.37, 0.35, -0.1], [0.58, -3.14, 0.22], [-0.24, 0.13, -1.25]]}], "infrared_active_frequencies_cm-1": [139, 211, 226, 252, 264, 281, 330, 365, 386, 423, 444, 449, 522, 542, 559, 694, 928, 932, 989, 1001, 1178], "permittivity_that_each_adds": [0.03, 0.02, 0.34, 0.12, 0.19, 0.12, 0.61, 0.18, 0.85, 0.17, 0.32, 0.2, 0.03, 0.07, 0.02, 0.08, 0.2, 0.32, 0.0, 0.13, 0.17], "other_optical_frequencies_cm-1": [96, 166, 171, 196, 212, 227, 254, 298, 323, 399, 410, 442, 540, 548, 574, 701, 928, 952, 990, 1015, 1141], "highest_polar_longitudinal_frequency_cm-1": 1295}, "structure": {"cell": {"a": 8.817, "b": 6.372, "c": 6.362, "beta": 101.23}, "sites": [["Mg", "2a", 0, 0, 0], ["V", "4i", 0.3273, 0, 0.7927], ["P", "4i", 0.2725, 0, 0.2645], ["O", "4i", 0.1446, 0, 0.7873], ["O", "4i", 0.3461, 0, 0.498], ["O", "4i", 0.4002, 0, 0.1266], ["O", "8j", 0.1585, 0.1854, 0.1968]], "relaxed_in": "r²SCAN+U (U = 1 eV on V)", "starting_structure": "a calculated one from the Materials Project"}, "ground_state": {"method": "r²SCAN+U", "program": "dft", "energy_above_hull_meV_per_atom": 28, "magnetic_order": "antiferromagnetic"}, "notes_on_the_results": {"notes": ["Of the 4.16 that the ions add to the mean permittivity, 0.85 comes from the vibration at 386 cm⁻¹ (kinetic energy 45% O, 41% V and 15% Mg), 0.61 from that at 330 cm⁻¹ (63% O and 35% V) and 0.34 from that at 226 cm⁻¹ (37% Mg, 27% O and 27% V). The polar vibrations' mean frequency, weighted by what each adds and taken over inverse squares, is 368 cm⁻¹. That leaves out those under 226 cm⁻¹, which together add only 0.05.", "The lowest optical vibration's kinetic energy is 95% O, and the highest one's 66% O and 33% P.", "The structure's symmetry forbids piezoelectricity.", "For comparison, the crystal was relaxed again and calculated wholly in PBEsol, with a U of 2.4 eV on V. Its volume there is 0.3% larger. Its gap on the k-mesh is then 2.04 eV. That gives a mean electronic permittivity of 3.47 and a static one of 7.79, with the lowest vibration at 94 cm⁻¹. That relaxation, and any run in PBEsol with phonons or Berry phases, count in this record's times, but not in its values.", "The remaining notes are on the crystal's structure and ground state.", "The crystal lies 28 meV per atom above another structure of this formula, one built by analogy with a form of NiV₂P₂O₁₀, in space group P2_1/c."]}, "run_times": {"this_property": ["r²SCAN+U finite-difference Γ-point phonons with their ground state (30 atoms, 42 k-points, spin-polarised): 4.2 min on 16 vCPUs (AMD EPYC).", "r²SCAN+U single point with Berry-phase polarisation, 29 runs (30 atoms, 108 k-points, spin-polarised): 22 s to 2.4 min each on 16 vCPUs, summing to 40 min.", "HSE06 single point (30 atoms, 16 k-points, spin-polarised): 1.9 min on 16 vCPUs (AMD EPYC).", "HSE06 DFPT permittivity and Born charges with their ground state (30 atoms, 16 k-points, further k-points of its own for the field's response, spin-polarised): 15 min on 32 vCPUs (Intel Xeon).", "PBEsol+U single point, 2 runs (30 atoms, 30 k-points, spin-polarised): 16 to 19 s each on 4 vCPUs.", "PBEsol+U single point (30 atoms, 120 k-points, spin-polarised): 19 s on 16 vCPUs (AMD EPYC).", "PBEsol+U search for the lowest filling of the orbitals (30 atoms, 9 k-points, spin-polarised, light settings): 8 s on 4 vCPUs (Intel Xeon).", "PBEsol+U relaxation (30 atoms, 30 k-points, spin-polarised, 6 steps): 16 s on 16 vCPUs (Intel Xeon).", "PBEsol+U single point with band energies, 3 runs (30 atoms, 120 k-points, spin-polarised): from 21 s (bands at 15 k-points) to 28 s (bands at 74 k-points) on 16 vCPUs (AMD EPYC), summing to 76 s.", "PBEsol+U DFPT Γ-point phonons, permittivity and Born charges with their ground state (30 atoms, 42 k-points, further k-points of its own for the field's response, spin-polarised): 7.5 min on 16 vCPUs (Intel Xeon).", "Together these used 23 vCPU-hours."]}}